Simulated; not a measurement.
{"formula": "BaAu10In", "space_group": "Pmmm", "property": "Mössbauer parameters", "of": {"nucleus": "197Au"}, "method": {"name": "r²SCAN", "program": "dft", "known_error": "Those of linear gold(I) were 11 to 38% too small, and those of square-planar gold(III) up to 1.9 mm/s off, most of all where the measured one is near zero."}, "notes": ["Spin–orbit coupling is left out, which can move the gradients at and beside Au and In. In our tests it moved some heavy elements' by next to nothing, and Bi's in Bi₂Se₃ by over half."], "structure": {"cell": {"a": 4.689, "b": 5.631, "c": 9.727}, "sites": [["Ba", "1a", 0, 0, 0], ["Au", "1d", 0.5, 0, 0.5], ["Au", "1f", 0.5, 0.5, 0], ["Au", "2q", 0, 0, 0.3459], ["Au", "2r", 0, 0.5, 0.2031], ["Au", "4v", 0.5, 0.2442, 0.2447], ["In", "1g", 0, 0.5, 0.5]], "relaxed_in": "r²SCAN", "starting_structure": "a calculated one from the Alexandria database"}, "values": {"sites": {"Au1": {"isomer_shift_mm_per_s": null, "quadrupole_splitting_mm_per_s": 3.01, "Vzz_1e21_V_per_m2": 27.4, "asymmetry": 0.47, "Vzz_axis": "along b"}, "Au2": {"isomer_shift_mm_per_s": null, "quadrupole_splitting_mm_per_s": -2.97, "Vzz_1e21_V_per_m2": -27.7, "asymmetry": 0.25, "Vzz_axis": "along c"}, "Au3": {"isomer_shift_mm_per_s": null, "quadrupole_splitting_mm_per_s": -2.09, "Vzz_1e21_V_per_m2": -19.7, "asymmetry": 0.04, "Vzz_axis": "along a"}, "Au4": {"isomer_shift_mm_per_s": null, "quadrupole_splitting_mm_per_s": -2.52, "Vzz_1e21_V_per_m2": -22.4, "asymmetry": 0.62, "Vzz_axis": "along a"}, "Au5": {"isomer_shift_mm_per_s": null, "quadrupole_splitting_mm_per_s": 3.02, "Vzz_1e21_V_per_m2": 26.5, "asymmetry": 0.68, "Vzz_axis": "at 62° to its shortest bond (to Au)"}}}, "ground_state": {"method": "r²SCAN", "program": "dft", "energy_above_hull_meV_per_atom": 38, "magnetic_order": "none"}, "notes_on_the_results": {"notes": ["The parameters are for atoms at rest. Velocities are for the γ ray of 77.3 keV. The splitting has the sign of eQVzz, for the ground level's tabulated quadrupole moment Q of +547 mb (Stone, IAEA, INDC(NDS)-0833, 2021). A site's number counts its element's sites in the structure's order.", "At Au1 the isomer shift comes out as +0.63 mm/s.", "At Au2 the isomer shift comes out as +1.23 mm/s.", "At Au3 the isomer shift comes out as +0.81 mm/s.", "At Au4 the isomer shift comes out as +1.95 mm/s.", "At Au5 the isomer shift comes out as +0.95 mm/s.", "By Löwdin's projections in the DFT code, Au1's d orbitals hold 9.75 electrons, and dxy + dx²−y² − (dxz + dyz)/2 − dz² is −0.05, with z along the axis of Vzz; Au2's d orbitals hold 9.74 electrons, and dxy + dx²−y² − (dxz + dyz)/2 − dz² is +0.04, with z along the axis of Vzz; Au5's d orbitals hold 9.73 electrons, and dxy + dx²−y² − (dxz + dyz)/2 − dz² is −0.03, with z along the axis of Vzz. These counts move charge from anions to cations, so they compare only between sites with like neighbours, and to about 0.03 electron. A positive imbalance makes Vzz more positive, but uneven p orbitals, which aren't counted, often outweigh it.", "The isomer shift is against a source in Pt, from the density at the nucleus by a straight line that is fitted to the measured shifts of 12 sites. It misses those by nearly a fifth of their range, so the shift isn't given as a value."]}, "run_times": {"this_property": ["r²SCAN single point with electric field gradients (12 atoms, 770 k-points): 3.3 min on 4 vCPUs (Intel Xeon).", "r²SCAN single point with electric field gradients on a coarser k-mesh as a check (12 atoms, 336 k-points): 67 s on 4 vCPUs (Intel Xeon).", "r²SCAN single point (12 atoms, 378 k-points): 24 s on 16 vCPUs (AMD EPYC).", "Together these used 24 vCPU-minutes."]}}